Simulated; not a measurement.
{"formula": "La2NiPt4Sb3", "space_group": "P-4m2", "property": "magnetic ground state among collinear orders", "method": {"name": "r²SCAN", "program": "dft", "known_error": "On metals of V to Ni other than oxides and halides in our tests, it told rightly whether a magnet has a net moment or is an antiferromagnet in 82 of 96, made strong magnets' net moments 14% too large on average, and gave moments to 13 of 22 that have no magnetic order. Its competing phases and elements may have used any of our builds. Put on one zero, their energies agreed within 0.13 meV per atom in nine of ten, but about one magnetic run in fifty ended in another state."}, "notes": ["The moments are spins alone, and a site's is that within a sphere whose radius is about 0.4 of its atom's shortest bond.", "A label such as Pt3 counts that element's sites, in the structure's order.", "The values with spin–orbit coupling rest on a further run, with no atom moved and the spins started along c. All the others leave it out.", "Moments that are too large can reverse the polarisation's sign, as they do in iron.", "In our tests r²SCAN made most magnetic metals' net moments too large, a few by over half. A weak moment can be several times too large, and even a large one may not be real."], "caution": "Some of these results are doubtful; see the notes after them.", "structure": {"cell": {"a": 4.561, "c": 10.395}, "sites": [["La", "2g", 0, 0.5, 0.2488], ["Ni", "1a", 0, 0, 0], ["Pt", "1c", 0.5, 0.5, 0.5], ["Pt", "1d", 0, 0, 0.5], ["Pt", "2g", 0, 0.5, 0.8833], ["Sb", "1b", 0.5, 0.5, 0], ["Sb", "2g", 0, 0.5, 0.6339]], "relaxed_in": "r²SCAN", "starting_structure": "a calculated one from the Alexandria database"}, "values": {"magnetic_order": "ferromagnetic", "kind_of_order_is_decided_in_this_method": false, "net_moment_μB_per_formula_unit": 0.77, "magnetisation_T": 0.042, "site_moments_μB": {"Ni": 0.79, "Pt3": 0.06}, "spin_polarisation_at_fermi_level_percent": -13, "with_spin_orbit": {"sizes_of_spin_moments_μB": {"Ni": 0.77}, "net_spin_moment_μB_per_formula_unit": 0.73}, "without_it_on_the_same_k_points": {"sizes_of_spin_moments_μB": {"Ni": 0.78}, "net_spin_moment_μB_per_formula_unit": 0.75}, "list_of_orders_from_another_structure_or_filling": [{"order": "spins opposed in 1/4 of the Ni–Ni pairs at 4.55 Å and all at 10.41 Å", "energy_meV_per_magnetic_atom": -18.1}, {"order": "spins opposed in half of the Ni–Ni pairs at 4.55 Å and none at 10.41 Å", "energy_meV_per_magnetic_atom": -13.5}, {"order": "spins opposed in half of the Ni–Ni pairs at 4.55 Å and half at 10.41 Å", "energy_meV_per_magnetic_atom": -9.4}, {"order": "spins opposed in half of the Ni–Ni pairs at 4.55 Å and all at 10.41 Å", "energy_meV_per_magnetic_atom": -8.5}, {"order": "parallel spins", "energy_meV_per_magnetic_atom": 0}, {"order": "spins opposed in all of the Ni–Ni pairs at 4.55 Å and all at 10.41 Å (0.5 μB on Ni)", "energy_meV_per_magnetic_atom": 6.9}]}, "ground_state": {"method": "r²SCAN", "program": "dft", "energy_above_hull_meV_per_atom": 52}, "notes_on_the_results": {"notes": ["By their coarse meshes of k-points, the list's energies can be several meV off.", "The runs in the list of orders had another structure, spin state or filling of the orbitals than the ground state, so their energies don't measure the coupling of its spins.", "The polarisation is averaged over about 0.1 eV, and is negative since it favours the minority spin.", "The magnetic order is undecided, since the lowest states are too close to rank with confidence. One of them has opposed spins and no net moment, and the values are for another.", "This is the lowest state found from nine collinear starts. The list's distances and energies, per Ni, are from rougher runs with fewer k-points, on the structure to which parallel spins first relaxed. With the two compared states relaxed and with the full k-points, the best other state lies 1.9 meV per Ni higher. The list leaves out further states, from −8.1 up.", "Parallel spins gain 30 meV per Ni by a distortion that changes the crystal's symmetry, to which an opposed order led, and the comparison allows for that.", "A distortion to a lower symmetry strains the crystal by up to 0.4% and shifts atoms by up to 0.05 Å, which is averaged out in the structure that is given."]}}